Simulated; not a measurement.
{"formula": "Au2Zn3Al", "space_group": "Cmcm", "property": "electric field gradients and quadrupole couplings", "method": {"name": "r²SCAN", "program": "dft", "known_error": "These runs use's own PAW data, which differ from the ground state's."}, "notes": ["The gradients are for atoms at rest. Vzz is the tensor's principal value of largest size. A coupling is the size of eQVzz/h, for the isotope's tabulated quadrupole moment Q (Stone, IAEA, INDC(NDS)-0833, 2021). A site's number counts its element's sites in the structure's order.", "Spin–orbit coupling is left out, which can move the gradients at and beside Au. In our tests it moved some heavy elements' by next to nothing, and Bi's in Bi₂Se₃ by over half."], "caution": "Some of these results are doubtful; see the notes after them.", "structure": {"cell": {"a": 12.991, "b": 7.455, "c": 4.411}, "sites": [["Au", "8g", 0.113, 0.1347, 0.25], ["Zn", "4c", 0, 0.4298, 0.25], ["Zn", "8g", 0.2209, 0.8256, 0.25], ["Al", "4c", 0, 0.7889, 0.25]], "relaxed_in": "r²SCAN", "starting_structure": "a calculated one from the Alexandria database"}, "values": {"sites": {"Au": {"Vzz_1e21_V_per_m2": 4.62, "asymmetry": 0.86, "Vzz_axis": "at 70° to its shortest bond (to Zn)", "isotope": "197Au", "quadrupole_coupling_size_MHz": 61.0, "highest_NQR_line_MHz": 34.0}, "Zn1": {"Vzz_1e21_V_per_m2": 7.78, "asymmetry": 0.34, "isotope": "67Zn", "quadrupole_coupling_size_MHz": 22.9, "highest_NQR_line_MHz": 6.74}, "Zn2": {"Vzz_1e21_V_per_m2": 10.4, "asymmetry": 0.32, "isotope": "67Zn", "quadrupole_coupling_size_MHz": 30.8, "highest_NQR_line_MHz": 9.05}, "Al": {"Vzz_1e21_V_per_m2": -1.55, "asymmetry": 0.28, "isotope": "27Al", "quadrupole_coupling_size_MHz": 5.49, "highest_NQR_line_MHz": 1.62}}}, "ground_state": {"method": "r²SCAN", "program": "dft", "energy_above_hull_meV_per_atom": 108, "magnetic_order": "none"}, "notes_on_the_results": {"notes": ["At Au, a coarser mesh of k-points changes the gradient by 15%.", "By Löwdin's projections in the DFT code, Au's d orbitals hold 9.70 electrons, and dxy + dx²−y² − (dxz + dyz)/2 − dz² is −0.03, with z along the axis of Vzz. These counts move charge from anions to cations, so they compare only between sites with like neighbours, and to about 0.03 electron. A positive imbalance makes Vzz more positive, but uneven p orbitals, which aren't counted, often outweigh it.", "The gradient at Au is less sure than the known error says. Those of linear gold(I) were 11 to 38% too small, and those of square-planar gold(III) up to 1.9 mm/s off, most of all where the measured one is near zero.", "At Zn1, Zn2 and Al, a coarser mesh of k-points may change the gradient by up to a quarter, or by 0.04 × 10²¹ V/m² where it is small.", "Where the asymmetry is near 1, Vzz's sign and axis say little."]}, "run_times": {"this_property": ["r²SCAN single point with electric field gradients (12 atoms, 960 k-points): 89 s on 4 vCPUs (Intel Xeon).", "r²SCAN single point with electric field gradients on a coarser k-mesh as a check (12 atoms, 420 k-points): 39 s on 4 vCPUs (Intel Xeon).", "r²SCAN single point (12 atoms, 420 k-points): 16 s on 16 vCPUs (AMD EPYC).", "Together these used 13 vCPU-minutes."]}}